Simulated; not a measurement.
{"formula": "Cs2N2S", "space_group": "C2/c", "property": "spin–orbit splittings at the band edges", "method": {"name": "r²SCAN with spin–orbit coupling", "program": "dft", "known_error": "In our tests on 11 semiconductors with no atom heavier than tellurium, r²SCAN's split-off energies were typically 5% under the measured ones (in Carrier and Wei, arXiv:cond-mat/0403409), while its gaps are usually too narrow, and its spin splittings have had only one test against measurement (Sakano et al., arXiv:1205.3005)."}, "notes": ["The bands, and so the gap, were made self-consistent with spin–orbit coupling, with no atom moved.", "The crystal has an inversion, which with time reversal keeps every level twofold, so no band's spins are split.", "Coordinates of k are in the reciprocal axes of the conventional cell.", "The remaining notes are on the crystal's structure and ground state.", "The gap in r²SCAN+rVV10 is typically 20 to 30% too narrow, by our tests."], "values": {"r²SCAN_gap_without_the_coupling_eV": 1.35, "r²SCAN_gap_with_the_coupling_eV": 1.34, "valence_top_at": "zone-boundary point k = (0.5, 0.5, −0.5)", "conduction_bottom_at": "Γ", "valence_spin_splitting_meV": 0, "valence_spin_splitting_coefficient_α_eV_Å": 0, "conduction_spin_splitting_meV": 0, "conduction_spin_splitting_coefficient_α_eV_Å": 0}, "structure": {"cell": {"a": 10.032, "b": 5.949, "c": 10.022, "beta": 110.36}, "sites": [["Cs", "8f", 0.1232, 0.2321, 0.1275], ["N", "8f", 0.2319, 0.327, 0.5193], ["S", "4e", 0, 0.7312, 0.25]], "relaxed_in": "r²SCAN+rVV10", "starting_structure": "a calculated one from the Alexandria database"}, "ground_state": {"method": "r²SCAN+rVV10", "program": "dft", "energy_above_hull_meV_per_atom": 0, "magnetic_order": "none"}, "notes_on_the_results": {"notes": ["Without the coupling, neither edge is a threefold level that lies clear of the other bands, so no split-off energy is given."]}, "run_times": {"this_property": ["r²SCAN single point, 2 runs (10 atoms): 8 s (32 k-points) and 16 s (160 k-points) on 4 vCPUs (Intel Xeon).", "r²SCAN single point with band energies (10 atoms, 32 k-points, bands at 80 k-points): 4 s on 16 vCPUs (AMD EPYC).", "r²SCAN single point with band energies (10 atoms, 32 k-points, bands at 20 k-points): 17 s on 4 vCPUs (Intel Xeon).", "r²SCAN+SOC single point with band energies (10 atoms, 32 k-points, with a search for the band edges over many further k-points): 21 s on 16 vCPUs (Intel Xeon).", "Together these used 9.4 vCPU-minutes."]}}